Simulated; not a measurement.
{"formula": "C30H28S2", "space_group": "P-1", "property": "Bader charges", "method": {"name": "r²SCAN+rVV10, with Bader's analysis of the density", "program": "our DFT code", "known_error": "In our tests on over 100 crystals, our DFT code's and VASP's mean charges of an element differed by 0.01 e in the median, and by about 0.3 e at most, in perchlorates, where our DFT code's match a calculation with all the electrons."}, "notes": ["Sites are numbered by element in the order of the structure's list, and are given only where an element's atoms differ by 0.05 e or more.", "A Bader charge is not an oxidation state: in a salt it's usually smaller, and in an alloy it also counts how the atoms share the space.", "Our own script averages the atoms' charges, and gives any maximum of the density on a bond between two like atoms of a non-metal or metalloid to those atoms.", "The remaining notes are on the crystal's structure and ground state.", "In a crystal of molecules, the gap in r²SCAN+rVV10 was typically 35 to 45% narrower than by G₀W₀ in our tests."], "values": {"mean_charges_e": {"C": -0.05, "H": 0.03, "S": 0.32}, "charges_of_unlike_sites_e": {"C1": -0.05, "C2": 0.08, "C3": -0.19, "C4": -0.03, "C5": -0.03, "C6": -0.19, "C7": -0.23, "C8": -0.02, "C9": -0.03, "C10": 0.15, "C11": 0.1, "C12": -0.05, "C13": -0.02, "C14": -0.01, "C15": -0.2, "H1": 0.02, "H2": 0.13, "H3": 0.0, "H4": 0.04, "H5": 0.01, "H6": 0.06, "H7": 0.02, "H8": 0.07, "H9": 0.0, "H10": 0.0, "H11": 0.0, "H12": 0.06, "H13": 0.01, "H14": 0.0}, "mean_basin_volumes_Å3": {"C": 10.6, "H": 6.6, "S": 27.1}}, "structure": {"cell": {"a": 6.061, "b": 7.58, "c": 12.844, "alpha": 101.76, "beta": 95.16, "gamma": 96.43}, "sites": [["C", "2i", 0.0053, 0.0703, 0.1565], ["C", "2i", 0.0298, 0.6453, 0.724], ["C", "2i", 0.0646, 0.5327, 0.3299], ["C", "2i", 0.092, 0.2475, 0.2063], ["C", "2i", 0.1055, 0.3148, 0.9148], ["C", "2i", 0.1495, 0.6859, 0.3729], ["C", "2i", 0.1618, 0.0208, 0.4136], ["C", "2i", 0.2041, 0.0087, 0.826], ["C", "2i", 0.244, 0.7207, 0.7089], ["C", "2i", 0.2525, 0.8635, 0.4201], ["C", "2i", 0.2935, 0.207, 0.8767], ["C", "2i", 0.3282, 0.8984, 0.7592], ["C", "2i", 0.4089, 0.2978, 0.7959], ["C", "2i", 0.4654, 0.2151, 0.9735], ["C", "2i", 0.4675, 0.9076, 0.4812], ["H", "2i", 0.028, 0.695, 0.1501], ["H", "2i", 0.0006, 0.0301, 0.3734], ["H", "2i", 0.0337, 0.2696, 0.9814], ["H", "2i", 0.1061, 0.991, 0.1045], ["H", "2i", 0.1718, 0.4582, 0.943], ["H", "2i", 0.2569, 0.304, 0.1931], ["H", "2i", 0.2954, 0.2895, 0.7235], ["H", "2i", 0.3418, 0.6396, 0.656], ["H", "2i", 0.3924, 0.1506, 0.0333], ["H", "2i", 0.3916, 0.8526, 0.0503], ["H", "2i", 0.4636, 0.4415, 0.8315], ["H", "2i", 0.4926, 0.9524, 0.7436], ["H", "2i", 0.4432, 0.7631, 0.2271], ["H", "2i", 0.4726, 0.6434, -0.0113], ["S", "2i", 0.3309, 0.2159, 0.4796]], "relaxed_in": "r²SCAN+rVV10", "starting_structure": "a measured one from the Crystallography Open Database"}, "ground_state": {"method": "r²SCAN+rVV10", "program": "our DFT code", "energy_above_hull_meV_per_atom": 185, "magnetic_order": "none"}, "notes_on_the_results": {"notes": ["The basins leave out 2% of the cell, where the density is under 0.001 electrons per bohr³.", "The remaining notes are on the crystal's structure and ground state.", "Its volume ends 5% smaller than in the measured structure from which it began. The calculation leaves out thermal and zero-point expansion."]}, "run_times": {"this_property": ["Our DFT code, r²SCAN+rVV10 single point with Bader charges (60 atoms, 72 k-points): 45 s on 16 vCPUs (AMD EPYC)."]}}